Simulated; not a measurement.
{"formula": "Ca3In12Sn", "space_group": "P4/mmm", "property": "electric field gradients and quadrupole couplings", "method": {"name": "r²SCAN", "program": "dft", "known_error": "In our tests on 74 crystals, 83 quadrupole couplings of various elements lay typically 10% from the measured ones, and within 25% four times in five, though small ones can be far off."}, "notes": ["The gradients are for atoms at rest. Vzz is the tensor's principal value of largest size. A coupling is the size of eQVzz/h, for the isotope's tabulated quadrupole moment Q (Stone, IAEA, INDC(NDS)-0833, 2021). A site's number counts its element's sites in the structure's order.", "Spin–orbit coupling is left out, which can move the gradients at and beside In and Sn. In our tests it moved some heavy elements' by next to nothing, and Bi's in Bi₂Se₃ by over half.", "The remaining notes are on the crystal's structure and ground state.", "r²SCAN puts grey tin, the reference for Sn, about 0.1 eV per atom too far below white tin, the metal (against the real difference in Mehl et al., arXiv:2010.07168). So a metal's formation energy can be about 0.1 eV too high for each Sn atom, as our fit to measured intermetallics also finds, with a wide scatter. That changes its energy above the hull only where elemental Sn is a competing phase."], "caution": "Some of these results are doubtful; see the notes after them.", "values": {"sites": {"Ca1": {"Vzz_1e21_V_per_m2": -0.13, "asymmetry": 0.0, "isotope": "43Ca", "quadrupole_coupling_size_MHz": 0.125, "highest_NQR_line_MHz": 0.027}, "Ca2": {"Vzz_1e21_V_per_m2": 0.19, "asymmetry": 0.0, "isotope": "43Ca", "quadrupole_coupling_size_MHz": 0.184, "highest_NQR_line_MHz": 0.039}, "In1": {"Vzz_1e21_V_per_m2": 7.53, "asymmetry": 0.0, "Vzz_axis": "along c", "isotope": "115In", "quadrupole_coupling_size_MHz": 141, "highest_NQR_line_MHz": 23.4}, "In2": {"Vzz_1e21_V_per_m2": -3.8, "asymmetry": 0.0, "Vzz_axis": "along c", "isotope": "115In", "quadrupole_coupling_size_MHz": 71.0, "highest_NQR_line_MHz": 11.8}, "In3": {"Vzz_1e21_V_per_m2": 7.65, "asymmetry": 0.0, "Vzz_axis": "along c", "isotope": "115In", "quadrupole_coupling_size_MHz": 143, "highest_NQR_line_MHz": 23.8}, "In4": {"Vzz_1e21_V_per_m2": 6.62, "asymmetry": 0.27, "Vzz_axis": "at right angles to c", "isotope": "115In", "quadrupole_coupling_size_MHz": 124, "highest_NQR_line_MHz": 20.5}, "In5": {"Vzz_1e21_V_per_m2": 3.61, "asymmetry": 0.98, "isotope": "115In", "quadrupole_coupling_size_MHz": 67.5, "highest_NQR_line_MHz": 10.3}, "Sn": {"Vzz_1e21_V_per_m2": 5.81, "asymmetry": 0.0}}}, "structure": {"cell": {"a": 4.694, "c": 18.904}, "sites": [["Ca", "1a", 0, 0, 0], ["Ca", "2g", 0, 0, 0.2491], ["In", "1c", 0.5, 0.5, 0], ["In", "1d", 0.5, 0.5, 0.5], ["In", "2h", 0.5, 0.5, 0.244], ["In", "4i", 0, 0.5, 0.1243], ["In", "4i", 0, 0.5, 0.3748], ["Sn", "1b", 0, 0, 0.5]], "relaxed_in": "r²SCAN", "starting_structure": "a calculated one from the Alexandria database"}, "ground_state": {"method": "r²SCAN", "program": "dft", "energy_above_hull_meV_per_atom": 50, "magnetic_order": "none"}, "notes_on_the_results": {"notes": ["At In2, a coarser mesh of k-points changes the gradient by 5%.", "At In5, a coarser mesh of k-points changes the gradient by 11%.", "By Löwdin's projections, In1's p orbital along the axis of Vzz holds 0.55 electrons, and the two across it 0.70 each on average; In3's p orbital along the axis of Vzz holds 0.57 electrons, and the two across it 0.71 each on average; In4's p orbital along the axis of Vzz holds 0.58 electrons, and the two across it 0.71 each on average. These counts move charge from anions to cations, so they compare only between sites with like neighbours, and to about 0.03 electron. In our tests an imbalance of under 0.2 electron followed the gradient poorly.", "At Ca1, Ca2 and Sn, a coarser mesh of k-points may change the gradient by up to a quarter, or by 0.04 × 10²¹ V/m² where it is small.", "Where the asymmetry is near 1, Vzz's sign and axis say little."]}, "run_times": {"this_property": ["r²SCAN single point with electric field gradients, 2 runs (16 atoms): 8 s (256 k-points) and 26 s (484 k-points) on 16 vCPUs.", "r²SCAN single point (16 atoms, 512 k-points): 50 s on 16 vCPUs (Intel Xeon).", "Together these used 22 vCPU-minutes."]}}